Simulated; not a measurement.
{"step": "PO* → O* + P*", "face": "Ir(111)", "about": "Part of a network of reactions for the thermal atomic layer deposition of Ir on itself. The slab was cut from the crystal at rev-vdW-DF2's lattice (a = 3.859 Å), and is 11.1 Å thick, with its lowest 67% of atoms held. In rev-vdW-DF2's tests of this slab with Cl, CO and an adatom, a finer k-mesh than the energies' moved an energy of adsorption by up to 0.02 eV (1.0%), a wider cell (where the site was the same) by 0.05 eV (2.3%), and more held layers by 0.06 eV (2.9%), where the percentages are of those energies' mean size.", "method": "Plane-wave PAW DFT in our DFT code. rev-vdW-DF2 made the structures and vibrations, from starts that learned potentials proposed, and r²SCAN+rVV10, optB88-vdW and RPBE are single points on those structures. optB88-vdW is close kin to rev-vdW-DF2, so their agreement shows little, and RPBE has no dispersion, so it binds large fragments too weakly. A star marks what is adsorbed. Each fragment is alone in its cell on a clean face, where a film that grows is crowded and rough. Energies are electronic, with no zero-point energy unless they say so. The slab is Ir96, with its lowest 64 atoms held, in a cell of 1.03 nm² by 27.5 Å, with a dipole correction. Its k-mesh is 2×2 shifted for structures and 3×3 shifted for energies, which are extrapolated from a Gaussian smearing of 0.2 eV. Each energy had a search for lower electronic states. rev-vdW-DF2's also tested for a magnet, and the other methods have spin only where it found one. Wavenumbers are with the slab held still, so by the reduced mass the stretch of a bond to one of its atoms is too low, by up to about half where that atom is much the lighter. Reactants and products are each at their lowest found, and apart, from runs that aren't among those timed here. Atoms count as bonded within 1.22 times the sum of their covalent radii plus 0.1 Å, and hollows of different stacking aren't told apart.", "search": "The learned potential PET-MAD began 18 scans and 40 guesses with the bonds half made, and refined the lowest, which it also tried at 24 other places. Another learned potential climbed from 32 copies of the lowest tops. DFT tried 2 of the lowest paths, and a lower one may exist. Moves between sites and conformers are taken to be faster than the step. One calculator jumped between all these structures, which is the likely cause of any warning on its trajectory's energy.", "known_errors": ["Against 15 barriers of small molecules on Ru, Rh, Ir and NiAl, derived from measurements (three are those of functionals that match molecular beams, one of them RPBE), the mean absolute error was 0.41 eV (46% of the mean size) in rev-vdW-DF2, 0.50 (55%) in r²SCAN+rVV10, 0.35 (39%) in optB88-vdW and 0.16 (18%) in RPBE. On average rev-vdW-DF2 put the 7 from the gas 0.56 eV (77%) too low, the 5 splittings on the surface 0.29 eV (31%) too low and the 3 recombinations 0.28 eV (22%) too high. In rev-vdW-DF2, 29 differences between them of over 0.2 eV (0.87 on average) were 58% off, and 86% had the right sign. So rev-vdW-DF2 missed our pass mark (0.2 eV and 25%, with differences under 50% off and 85% right in sign). RPBE met it. Trends between faces are barely tested. No measured case had a halogen, a precursor or a large ligand, or was on Mo or a silicide.", "No measured case had B, Si, P, a bare cluster or a C–C scission, and the error in an energy of formation grows with each atom.", "A random 162 steps were searched again on PET-MAD alone, about three times as hard and from another seed. In rev-vdW-DF2 its top was over 0.1 eV lower (about 14% of a typical barrier) in 24, and that much higher in 11. Only 10 of the lower ones were converged saddles that lead to the products, and those were at most 0.5 eV lower.", "As a test of the program alone, VASP made r²SCAN+rVV10 single points on the same structures for 1099 steps of smaller fragments without spin. Its barriers differed from our DFT code's by a mean 0.004 eV (0.6% of their mean size), and by at most 0.03."], "outcome": "The top is a saddle that was converged on DFT's forces, with a negative curvature along its mode. DFT relaxations from its two sides gave the structures before and after it. Those could stop at 0.05 eV/Å, so either may be a shelf and no true minimum.", "top_above_the_reactants_eV": {"rev-vdW-DF2": 1.45, "r²SCAN+rVV10": 1.64, "optB88-vdW": 1.46, "RPBE": 1.74, "range": "0.29 eV, 18% of their mean size (0.19 eV without RPBE)"}, "reaction_energy_eV": {"rev-vdW-DF2": 0.29, "r²SCAN+rVV10": 0.31, "optB88-vdW": 0.3, "RPBE": 0.59, "range": "0.30 eV, 81% of their mean size (0.02 eV without RPBE)", "signs": "agree"}, "rates": {"about": "By transition-state theory, at kT/h over the highest in free energy of the top and the two sides, with no tunnelling, diffusion or count of equivalent paths. Where two fragments meet, a constant is per site, and is to be multiplied by both coverages. The adsorbate's atoms vibrate harmonically on a rigid slab, with imaginary modes and those under 50 cm⁻¹ raised to that, which understates the entropy of what is loosely bound.", "°C": [200, 300, 400], "forward": {"rev-vdW-DF2_zero_point_change_to_the_top_eV": -0.05, "rev-vdW-DF2_prefactor_over_the_top_at_300_°C_per_s": "3.0e+12", "log10_rate_constant_per_s": {"rev-vdW-DF2": [-2.6, 0.1, 2.0], "r²SCAN+rVV10": [-4.6, -1.6, 0.5], "optB88-vdW": [-2.7, 0.0, 1.9], "RPBE": [-5.6, -2.4, -0.2], "range": [3.0, 2.5, 2.2], "range_without_RPBE": [2.0, 1.7, 1.5]}}, "backward": {"rev-vdW-DF2_zero_point_change_to_the_top_eV": -0.03, "rev-vdW-DF2_prefactor_over_the_top_at_300_°C_per_s": "9.5e+12", "log10_rate_constant_per_s": {"rev-vdW-DF2": [0.8, 3.0, 4.5], "r²SCAN+rVV10": [-0.9, 1.5, 3.3], "optB88-vdW": [0.9, 3.0, 4.5], "RPBE": [1.0, 3.1, 4.6], "range": [1.9, 1.6, 1.3], "range_without_RPBE": [1.8, 1.5, 1.2]}}}, "in_rev-vdW-DF2": {"apart": {"PO*": "P to 3 Ir", "O*": "O to 3 Ir", "P*": "P to 3 Ir"}, "along_the_path": {"before": {"eV_against_the_top_on_the_structures_mesh": -0.88, "parting_O1–P2_Å": 1.59, "bonded": "O to 1 Ir; P to 3 Ir"}, "top": {"eV_against_the_top_on_the_structures_mesh": 0.0, "parting_O1–P2_Å": 2.08, "bonded": "O to 2 Ir; P to 3 Ir"}, "after": {"eV_against_the_top_on_the_structures_mesh": -0.8, "parting_O1–P2_Å": 3.06, "bonded": "O to 3 Ir; P to 3 Ir"}}, "at_the_top": {"bonds_to_the_slab_Å": {"O1–Ir(s)": [2.04, 2.1], "P2–Ir(s)": [2.27, 2.36, 2.43]}, "own_bonds_Å": {"O1–P2": 2.08}, "bader_charge_e": -0.33, "bader_charges_e": {"O1": -0.79, "P2": 0.46}, "work_function_eV": {"clean": 5.75, "with_it": 5.72}, "d_band_centre_of_the_bonded_atoms_when_clean_eV": -2.13, "largest_move_of_a_slab_atom_Å": 0.17, "wavenumbers_cm-1": "241i 183 246 289 368 472", "structure_Å": "O1 0.00 0.00 1.66; P2 -0.88 1.89 1.73; Ir(s) -0.76 -1.08 0.10; Ir(s) 0.72 1.24 0.12; Ir(s) -2.24 1.27 0.03; Ir(s) -0.77 3.68 0.08"}}, "run_times": ["a search for a fragment's poses with the learned potential PET-MAD (98 atoms): 185 s on 16 vCPUs (AMD EPYC).", "a search for a step's saddles with the learned potential PET-MAD (98 atoms): 935 s on 16 vCPUs (AMD EPYC).", "rev-vdW-DF2 search for a saddle and its ends in our DFT code, with the learned potential PET-MAD choosing the steps (98 atoms): 1,178 s on 16 vCPUs (AMD EPYC).", "rev-vdW-DF2 relaxation of a slab in our DFT code (96 atoms): 58 s on 16 vCPUs (AMD EPYC).", "rev-vdW-DF2 single point on a slab in our DFT code, with a search for lower electronic states, 3 runs (96 to 98 atoms): 30 to 743 s each on 16 vCPUs (AMD EPYC).", "r²SCAN+rVV10 single point on a slab in our DFT code, with a search for lower electronic states, 2 runs (96 to 98 atoms): 206 to 389 s each on 16 vCPUs (AMD EPYC).", "optB88-vdW single point on a slab in our DFT code, with a search for lower electronic states, 2 runs (96 to 98 atoms): 52 to 70 s each on 16 vCPUs (AMD EPYC).", "RPBE single point on a slab in our DFT code, with a search for lower electronic states, 2 runs (96 to 98 atoms): 39 to 69 s each on 16 vCPUs (AMD EPYC).", "searches for saddles and their ends with a learned potential, and not DFT (98 atoms): 11 s on one shared H100.", "rev-vdW-DF2 force constants of an adsorbate by finite differences in our DFT code (98 atoms): 330 s on 16 vCPUs (AMD EPYC)."]}